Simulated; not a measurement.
{"formula": "Nb2RhAu", "space_group": "P4/mmm", "property": "orbital make-up of the electronic states", "method": {"name": "r²SCAN, with Löwdin's projections of the states", "program": "our DFT code", "known_error": "In our tests on 61 crystals, our DFT code and VASP agreed within 0.05 eV on a centre and 1 point on a share nine times in ten, but another choice of orbitals often changes a share by 10 to 60% of itself, and typically moves a centre by 0.1 eV, or by 0.3 for an early metal's d and 0.7 for a metal's p."}, "notes": ["Our DFT code projects the states on free atoms' orbitals, made orthogonal by Löwdin's method, and our own script averages over energy, so counts and shares are approximate.", "A shell's centre is the mean energy of the middle 80% of its filled states, over all its element's atoms, and its marks are the means around their 10% and 90% points. Its count includes its share of the bonds, so a formally empty shell has one too.", "Energies are from the Fermi level, and states are counted down to −12 eV, or −17 for Nb 4d. A shell may have gaps between its marks, so its centre is a mean and needn't be a level. Weight in a distant band can pull a mark far out, and the centre too.", "Densities of states are of both spins, and are converged to about 5%, except beside narrow peaks and in dips. Those at the Fermi level are averaged over about 0.1 eV, so beside a steep edge they take in its tail.", "The rest of the states lies in shells that aren't named, such as most elements' outer s, or in no orbital, as between the atoms. Most metals' empty p shells aren't projected on, so their neighbours' counts and shares take in part of that weight.", "These states are calculated without spin–orbit coupling, which would split Au 5d."], "values": {"filled_shells": {"Nb 4d": {"electrons_per_atom": 4.3, "centre_eV": -2.32, "lower_mark_eV": -5.8, "upper_mark_eV": -0.5}, "Rh 4d": {"electrons_per_atom": 8.3, "centre_eV": -2.81, "lower_mark_eV": -5.1, "upper_mark_eV": -1.2}, "Au 5d": {"electrons_per_atom": 9.4, "centre_eV": -5.71, "lower_mark_eV": -6.4, "upper_mark_eV": -3.4}}, "states_at_the_fermi_level_per_eV_per_atom": 0.63, "mean_states_per_eV_per_atom_in_ranges_from_the_fermi_level": {"−1.5 to 0 eV": 0.89, "−0.3 to 0 eV": 0.66, "0 to 0.3 eV": 0.62, "0 to 1.5 eV": 0.78}, "shares_at_the_fermi_level_percent": {"Nb 4d": 64, "Rh 4d": 21, "Au 5d": 6, "the rest": 10}, "states_at_the_fermi_level_per_eV_per_atom_of_its_element": {"Nb 4d": 0.8, "Rh 4d": 0.52, "Au 5d": 0.14}}, "structure": {"cell": {"a": 3.979, "c": 4.122}, "sites": [["Nb", "2e", 0, 0.5, 0.5], ["Rh", "1a", 0, 0, 0], ["Au", "1c", 0.5, 0.5, 0]], "relaxed_in": "r²SCAN", "starting_structure": "a calculated one from the Alexandria database"}, "ground_state": {"method": "r²SCAN", "program": "our DFT code", "energy_above_hull_meV_per_atom": 1, "magnetic_order": "none"}, "notes_on_the_results": {"notes": ["Within 1.5 eV of the Fermi level the density of states, per eV and atom and averaged over about 0.1 eV, is highest (1.19) at −1.25 eV. Within 1.5 eV of the Fermi level it is lowest (0.56) at +0.40 eV."]}, "run_times": {"this_property": ["Our DFT code, r²SCAN single point with density of states (4 atoms, 9×9×9 k-mesh, 4,624-point k-mesh for the density of states): 21 s on 4 vCPUs (AMD EPYC)."]}}